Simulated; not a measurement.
{"reaction": "LaCp2(OEt) → LaCp2 + OEt", "what": "Loss of OEt from bis(cyclopentadienyl)(ethoxo)lanthanum as a radical, in the gas", "ligands": {"Cp": "cyclopentadienyl", "OEt": "ethoxo"}, "about": "Each species is calculated as one uncharged molecule in vacuum, in its lowest form found, whatever its form in a real solid, liquid or vapour. Molecules are chosen to fill series, and some have never been made.", "series": ["Loss of OEt from MCp2(OEt) as a radical, in the gas", "Loss of X from LaCp2X as a radical, in the gas", "Loss of OEt from La(OEt)Z2 as a radical, in the gas"], "method": {"program": "The DFT code, in Gaussian basis sets, with all electrons and scalar relativity (X2C).", "structures": "Shapes, conformers and spins were searched with the learned potential OrbMol-v2. The lowest few of each spin were then relaxed in PBE0-D3(BJ), which also gave the harmonic vibrations. That used x2c-TZVPPall on C and H, and the energies' basis on other atoms.", "energies": "Single points on those structures, each with a search for lower electronic states, in x2c-TZVPPall (quadruple zeta from K on) with added diffuse functions, and with no counterpoise correction. Open shells are unrestricted, and so is a singlet where that lowers it. Each species has the spin that is lowest in ωB97M-V, which is the main method. ωB97M(2) is a double hybrid. Its second-order term can fail badly for a partly filled d shell, above all in the first row.", "CCSD(T)": "On restricted Hartree–Fock orbitals, in x2c-TZVPPall, plus MP2's change on going to x2c-QZVPPall with added diffuse functions. Hf to Hg instead have cc-pwCVTZ-PP and cc-pwCVQZ-PP, with core potentials. The valence is correlated, with any shells just under it, and the rest is frozen. It isn't extrapolated to a complete basis.", "thermal_terms": "An ideal gas at 1 bar, of rigid rotors with PBE0-D3(BJ)'s unscaled harmonic vibrations. The entropy of modes under about 100 cm⁻¹ is damped by Grimme's formula. Only one conformer counts, so entropies and free energies of floppy molecules are rough. All the methods share these terms, and the spin–orbit shift.", "charges_and_bond_orders": "Intrinsic charges and spin populations come from the DFT code's own form of intrinsic atomic orbitals, and bond orders are Wiberg–Mayer indices in similar orbitals.", "spin_orbit_coupling": "Its shift is that of self-consistent two-component PBE0, in a triple-zeta basis with spin–orbit core potentials on heavy atoms. A light degenerate radical has its first-order lowering instead, and a free F, Cl or Br atom has its hydride's shift plus that lowering (an atom's from the DFT code's built-in PBE atom)."}, "check_against_measurements": "This reaction counts as unchecked, as the check had too few cases like it. On 30 measured transition metals' bond enthalpies (nearly all to F, Cl or methyl, and none of them to Zr or Hf), ωB97M-V is off by a mean of 18 kJ/mol (4.8%), and passes the marks that were set beforehand.", "check_of_the_search": "Of 139 random reactions that were searched again, with 2.5 times the effort and other random starts, 0 of 263 species and 2 of 32 saddles came out over 4 kJ/mol lower. The largest fall in a barrier was 41 kJ/mol (13%). The reaction enthalpies moved by a mean of 0.1 kJ/mol (0.04%). That leaves out 1 whose repeat hadn't ended.", "doubts": ["Some of these results are doubtful; see the notes after them."], "products_less_reactants": {"enthalpy_at_298_K_kJ_per_mol": {"ωB97M-V": 474.4, "PBE0-D3(BJ)": 445.0, "r²SCAN-D4": 443.7, "ωB97M(2)": 468.8, "CCSD(T)": 478.2}, "its_parts_kJ_per_mol": {"ωB97M-V electronic energy": 487.6, "spin–orbit shift": -0.2, "PBE0-D3(BJ) zero-point energy": -12.9, "heating to 298 K": -0.1}, "ωB97M-V_Gibbs_energy_at_1_bar_kJ_per_mol": {"298 K": 422, "500 K": 383, "700 K": 344}, "D3(BJ)_dispersion's_part_of_PBE0's_value_kJ_per_mol": 10.9}, "the_broken_bond_in_PBE0-D3(BJ)": {"ligand": "OEt", "distances_Å": {"La–O": 2.13}, "bond_order": 1.06, "relaxed_force_constant_N_per_m": 242, "ligand's_intrinsic_charge_e": -0.36, "ligand's_Bader_charge_e": -0.7, "electronic_energy_to_part_the_unrelaxed_fragments_kJ_per_mol": 470, "their_relaxation_afterwards_kJ_per_mol": {"the rest": -7, "the ligand": -6}}, "ceilings_on_the_rate": {"method": "A rough ceiling, as no path was searched: the equilibrium constant, times the rate at which the two products would rejoin if every collision of hard spheres 5 Å across did so, and at most kT/h. A barrier to rejoining, a change of spin or the need to line up makes the real rate lower, perhaps by powers of ten. It's the forward rate alone, in the high-pressure limit, so a small molecule at a reactor's pressure can be far slower, and a surface far faster. The rates aren't checked against measurements, and an error of 10 kJ/mol changes one 8-fold at 300 °C. The methods share their entropies, whose error can be tenfold too, and isn't in the spread.", "200 °C": {"log10_of_the_rate_per_s": {"ωB97M-V": -33.1, "PBE0-D3(BJ)": -29.8, "r²SCAN-D4": -29.7, "ωB97M(2)": -32.5, "CCSD(T)": -33.5}, "spread_across_methods_in_powers_of_ten": 3.8, "in_ωB97M-V": {"set_by": "the products' parting", "ΔH_kJ_per_mol": 473, "log10_of_the_prefactor_of_exp(−ΔH/RT)_per_s": 19.2}}, "300 °C": {"log10_of_the_rate_per_s": {"ωB97M-V": -23.9, "PBE0-D3(BJ)": -21.2, "r²SCAN-D4": -21.1, "ωB97M(2)": -23.4, "CCSD(T)": -24.2}, "spread_across_methods_in_powers_of_ten": 3.1, "in_ωB97M-V": {"set_by": "the products' parting", "ΔH_kJ_per_mol": 472, "log10_of_the_prefactor_of_exp(−ΔH/RT)_per_s": 19.2}}, "400 °C": {"log10_of_the_rate_per_s": {"ωB97M-V": -17.4, "PBE0-D3(BJ)": -15.1, "r²SCAN-D4": -15.0, "ωB97M(2)": -17.0, "CCSD(T)": -17.7}, "spread_across_methods_in_powers_of_ten": 2.7, "in_ωB97M-V": {"set_by": "the products' parting", "ΔH_kJ_per_mol": 471, "log10_of_the_prefactor_of_exp(−ΔH/RT)_per_s": 19.2}}}, "species": [{"species": "LaCp2(OEt)", "name": "bis(cyclopentadienyl)(ethoxo)lanthanum", "formula": "C12H15LaO", "spin": "singlet", "starts_relaxed": {"by the learned potential": 32, "by DFT, until clearly higher": 4}, "in_PBE0-D3(BJ)": {"bonds_to_the_centre": [{"ligand": "Cp", "count": 1, "binds": "by 5 of its 5 possible donor atoms", "distances_Å": {"La–C": [2.814, 2.814, 2.817, 2.821, 2.832]}, "sum_of_those_bonds'_orders": 1.01, "ligand's_intrinsic_charge_e": -0.42}, {"ligand": "Cp", "count": 1, "binds": "by 5 of its 5 possible donor atoms", "distances_Å": {"La–C": [2.816, 2.82, 2.823, 2.833, 2.839]}, "sum_of_those_bonds'_orders": 0.99, "ligand's_intrinsic_charge_e": -0.43}, {"ligand": "OEt", "count": 1, "distances_Å": {"La–O": 2.13}, "bond_order": 1.06, "relaxed_force_constant_N_per_m": 242, "ligand's_intrinsic_charge_e": -0.36}], "angles_degrees": {"Cp–La–Cp": [127], "Cp–La–O": [115, 118]}, "centre's_charge_e": {"intrinsic": 1.21, "Bader": 1.99}, "dipole_moment_D": 0.81, "highest_filled_level_eV": -6.33, "orbital_gap_eV": 5.08, "zero_point_energy_kJ_per_mol": 618.7, "entropy_at_298_K_J_per_mol_K": 544, "strongest_harmonic_infrared_bands_[cm⁻¹,km/mol]": [[781, 342], [787, 102], [1173, 378], [2983, 121], [3119, 79]], "atoms_Å": "La 0.000 0.000 0.000; C -0.453 2.611 0.998; C -0.345 2.764 -0.398; C 0.998 2.518 -0.763; C 1.713 2.200 0.403; C 0.814 2.250 1.493; H -1.350 2.745 1.584; H -1.142 3.061 -1.066; H 1.406 2.569 -1.762; H 2.767 1.968 0.457; H 1.065 2.084 2.532; C -2.489 -1.271 -0.347; C -2.760 -0.249 0.590; C -2.119 -0.585 1.796; C -1.450 -1.813 1.605; C -1.688 -2.241 0.284; H -2.863 -1.318 -1.360; H -3.367 0.628 0.417; H -2.148 -0.012 2.712; H -0.889 -2.354 2.354; H -1.317 -3.151 -0.167; C 3.107 -0.523 -2.821; C 2.368 -1.598 -2.049; O 1.398 -1.056 -1.212; H 3.595 0.172 -2.136; H 2.413 0.046 -3.444; H 3.869 -0.961 -3.470; H 3.086 -2.181 -1.456; H 1.902 -2.302 -2.752"}}, {"species": "LaCp2", "name": "bis(cyclopentadienyl)lanthanum", "formula": "C10H10La", "spin": "doublet", "⟨S²⟩_in_ωB97M-V": 0.751, "starts_relaxed": {"by the learned potential": 32, "by DFT, until clearly higher": 2}, "in_PBE0-D3(BJ)": {"bonds_to_the_centre": [{"ligand": "Cp", "count": 1, "binds": "by 5 of its 5 possible donor atoms", "distances_Å": {"La–C": [2.745, 2.759, 2.76, 2.773, 2.783]}, "sum_of_those_bonds'_orders": 1.26, "ligand's_intrinsic_charge_e": -0.35}, {"ligand": "Cp", "count": 1, "binds": "by 5 of its 5 possible donor atoms", "distances_Å": {"La–C": [2.728, 2.752, 2.758, 2.793, 2.802]}, "sum_of_those_bonds'_orders": 1.25, "ligand's_intrinsic_charge_e": -0.35}], "angles_degrees": {"Cp–La–Cp": [129]}, "centre's_charge_e": {"intrinsic": 0.71, "Bader": 1.33}, "centre's_intrinsic_spin_population": 0.95, "dipole_moment_D": 2.79, "highest_filled_level_eV": -3.16, "orbital_gap_eV": 1.9, "zero_point_energy_kJ_per_mol": 436.6, "entropy_at_298_K_J_per_mol_K": 441, "strongest_harmonic_infrared_bands_[cm⁻¹,km/mol]": [[261, 32], [764, 126], [778, 149], [796, 33], [1033, 91]], "atoms_Å": "La 0.000 0.000 0.000; C 1.328 -2.401 0.289; C 1.629 -1.962 -1.016; C 0.455 -2.049 -1.793; C -0.576 -2.543 -0.972; C -0.040 -2.754 0.316; H 2.026 -2.481 1.109; H 2.596 -1.629 -1.365; H 0.362 -1.790 -2.837; H -1.592 -2.738 -1.283; H -0.574 -3.156 1.167; C 0.038 2.046 -1.839; C -0.129 2.722 -0.611; C 1.061 2.590 0.130; C 1.968 1.827 -0.629; C 1.338 1.495 -1.848; H -0.683 1.994 -2.641; H -1.011 3.268 -0.305; H 1.253 3.006 1.110; H 2.974 1.563 -0.339; H 1.782 0.935 -2.658"}}, {"species": "OEt", "name": "ethoxyl radical", "formula": "C2H5O", "smiles": "CC[O]", "spin": "doublet", "⟨S²⟩_in_ωB97M-V": 0.754}], "notes_on_the_results": {"doubts": ["CCSD(T) is unsure for LaCp2, whose T1 diagnostic is 0.070."]}, "run_times": ["search over shapes, conformers and spins, with the learned potential OrbMol-v2, 3 runs (8 to 29 atoms): 22 to 268 s each on 4 vCPUs (AMD EPYC).", "PBE0-D3(BJ) relaxations and vibrations, in the DFT code, 2 runs (21 to 29 atoms): 525 to 898 s each on 16 vCPUs (AMD EPYC).", "single points in four functionals, with PBE0's charges and bond orders, in the DFT code, 2 runs (21 to 29 atoms): 321 to 377 s each on 16 vCPUs (AMD EPYC).", "PBE0-D3(BJ) relaxations and vibrations, in the DFT code (8 atoms): 45 s on 4 vCPUs (AMD EPYC).", "single points in four functionals, with PBE0's charges and bond orders, in the DFT code (8 atoms): 31 s on 4 vCPUs (AMD EPYC).", "PBE0 single points without and with spin–orbit coupling, in the DFT code (29 atoms): 32 s on 16 vCPUs (AMD EPYC).", "CCSD(T) in a triple-zeta basis, and MP2 in a quadruple-zeta one, in the DFT code (29 atoms): 94 s on one H200.", "PBE0 single points without and with spin–orbit coupling, in the DFT code (21 atoms): 123 s on 8 vCPUs (AMD EPYC).", "CCSD(T) in a triple-zeta basis, and MP2 in a quadruple-zeta one, in the DFT code (21 atoms): 235 s on one H100.", "PBE0 single points without and with spin–orbit coupling, in the DFT code (8 atoms): 19 s on 4 vCPUs (AMD EPYC).", "CCSD(T) in a triple-zeta basis, and MP2 in a quadruple-zeta one, in the DFT code (8 atoms): 27 s on 8 vCPUs (AMD EPYC).", "PBE0-D3(BJ) single points of the two unrelaxed fragments, in the DFT code (21 atoms): 71 s on 8 vCPUs (AMD EPYC)."]}